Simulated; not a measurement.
{"material": "amorphous Ge₀.₉Al₀.₁O₁.₆₇N₀.₁₉ on Si", "family": "amorphous insulators on silicon, germanium and other cubic channels", "design": {"channel": "Si", "host": "Ge", "guest": "Al", "share": 0.1, "nitrogen": 0.1}, "what": "band alignment of amorphous Ge₀.₉Al₀.₁O₁.₆₇N₀.₁₉ and Si(001), as the mean of 10 stacks", "method": "A stack is periodic, with two abrupt interfaces on Si(001), and has no native oxide, interlayer, hydrogen or fixed charge. The insulator has just enough extra anions to take the electrons of the faces' cut bonds. The insulator was melted and quenched between the faces by the learned potential PET-MAD, with every mass set to 25 u, under restraints that keep the channel whole, its back bonds free of anions, the anions apart and the film unpolarised. Then r²SCAN relaxed it for up to about eight steps at one k-point, with the channel's inner planes held, and lined up the two sides by the potentials at their atoms. The insulator's edges are medians over 6 cells of the glass alone, which PET-MAD quenched and r²SCAN relaxed. They are from PBE0 with 1/ε∞ of exact exchange, in one snapshot of PET-MAD's zero-point and 300 K vibrations. The channel's edges are HSE06's at r²SCAN's lattice, with the valence edge raised as spin–orbit coupling raises r²SCAN's. The code is our DFT code, but for the channel's lattice and spin–orbit shift and the glass's ε∞, which are VASP's. The optical permittivity is from r²SCAN in VASP.", "check_against_measurements": {"summary": "This method failed its check, against internal photoemission from one group on 12 channels and photoemission from seven groups on silicon. Between channels, a change in the insulator's conduction edge over the channel's valence edge was 0.68 eV off (root mean square), where 0.5 was allowed and predicting no change gives 0.70. A change of insulator was 0.69 eV off for electrons, against 0.64, and 0.87 for holes, against 0.92. Without silica, both were about twice as far off as predicting no change. Against internal photoemission, the conduction edges of insulators other than silica lay 0.5 eV too low on silicon, on average, and 0.5 eV too high on germanium. Barriers for holes were 0.7 eV too high on average, and Al₂O₃'s and HfO₂'s on silicon 0.9 to 2.3 eV too high. Nine of the alloy channels weren't compared, SiGe among them. The channel's gap, which the barrier for electrons subtracts, is unchecked, as are the density, the permittivity and the bonds.", "properties": {}}, "caveats": ["The potential feels no long-range field, and it sets where the ions near the interface end up, and so the interface's dipole. Melting eight pairs again in r²SCAN moved their mean barriers by up to 0.7 eV, and the standard errors leave that out.", "A stack has a gap if r²SCAN gives it over 0.3 eV at its one k-point. The others are averaged in, and the mean is unsound if they are the majority.", "By our own rule, a cell is partly crystallised if its cations' strongest Bragg peak is over half a perfect crystal's. Glassy ones have 0.15 to 0.4 of it, and some lie between.", "The hybrid's gaps of these glasses can miss those of real films by about 2 eV either way. Silica's is 9.9 eV against a measured 8.9 (Afanas'ev and Stesmans, 2000)."], "percent_of_stacks_with_a_gap": 10.0, "channel_gap_ev": 1.117, "values": {"electron_barrier_ev": null, "hole_barrier_ev": null, "insulator_gap_ev": 5.764, "density_g_cm3": 3.701, "optical_permittivity": 2.806}, "standard_errors_of_sampling": {"electron_barrier_ev": 0.221, "hole_barrier_ev": 0.215, "insulator_gap_ev": 0.028, "density_g_cm3": 0.065, "optical_permittivity": 0.039}, "standard_deviation_between_stacks_ev": 0.623, "with_the_glass_edges_from": {"r2scan": {"electron_barrier_ev": null, "hole_barrier_ev": null}, "hse06": {"electron_barrier_ev": null, "hole_barrier_ev": null}, "dielectric_dependent_pbe0_at_rest": {"electron_barrier_ev": null, "hole_barrier_ev": null}}, "partly_crystallised_but_counted_with_the_rest": {"stacks": "0 of 10", "cells_of_the_glass": "0 of 6"}, "definitions": "The barrier for holes is the channel's valence edge less the insulator's, and that for electrons is the insulator's conduction edge less the channel's. By our own rule, the glass's valence edge passes over one filled level for every 20 anions, which in oxides usually puts it 0.2 to 0.7 eV under the highest, and with nitrogen can put it further. Its conduction edge passes over up to as many empty levels that are spread over fewer than ten atoms.", "notes_on_the_results": {"why_null": "Most of this design's stacks have no gap, so charge can cross their interfaces and pin the line-up. The mean barriers are left null, as are those of each stack with no gap."}, "run_times": ["r²SCAN and HSE06 on the channel's crystal in our DFT code (8 atoms): 26 s on 16 vCPUs (Intel Xeon).", "melt, quench and vibrations of the glass with PET-MAD, 6 runs (117 atoms): 1,802 to 2,969 s each on 4 vCPUs (AMD EPYC, Intel Xeon).", "r²SCAN relaxation of the glass in our DFT code, 6 runs (117 atoms): 127 to 879 s each on 16 vCPUs (AMD EPYC, Intel Xeon).", "levels of the glass in our DFT code, once with HSE06 and twice with dielectric-dependent PBE0, 6 runs (117 atoms): 381 to 1,161 s each on 16 vCPUs (AMD EPYC, Intel Xeon).", "melt and quench of the insulator on the channel with PET-MAD, 10 runs (229 atoms): 546 to 2,068 s each on 16 vCPUs (AMD EPYC, Intel Xeon).", "r²SCAN relaxation of the stack in our DFT code, 10 runs (229 atoms): 94 to 533 s each on 16 vCPUs (AMD EPYC, Intel Xeon)."]}